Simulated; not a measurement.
{"title": "A matched pair for the selective deposition of Mo: MoO₂Cl₂, with no inhibitor, on NiAl(110) and on HfO₂", "precursor": "MoO₂Cl₂ [dichlorodioxomolybdenum]", "co-reactant": "H₂ [hydrogen]", "series": ["Selective deposition: MoO₂Cl₂ [dichlorodioxomolybdenum], with no inhibitor, on two surfaces. The first is each member in turn, and the second is amorphous HfO₂ with 6.7 OH per nm²"], "method": "Plane-wave PAW DFT, on periodic slabs. Learned potentials quenched any glass and proposed the poses and paths, and r²SCAN+rVV10 refined the lowest, so it gives the structures, bond lengths and charges. The other functionals' energies are single points on those structures, with hybrids only where the slab has a gap. A lower pose or path may exist, and only a few sorts of first reaction were searched.", "known_errors": "Such calculations failed our test of whether they predict a measured selectivity. A kinetic rule, which we fixed beforehand, turned their energies into a call of growth on one surface, on the other, or with no selectivity. It was right for 22 of 50 published cases (44%), where always saying “no selectivity” is right for 25. Of the 25 selective cases it got 6 and had 3 backwards, and it called 9 of the other 25 selective. Where all the functionals agreed it was right for 19 of 38. On 24 further cases it got 11, as does that same guess. This tests the slabs, the energies and that rule together, and says nothing of any one energy's accuracy. The simpler comparisons of rates that are given here weren't tested themselves, and neither they nor the methods' agreement should be read as a forecast of whether or where a film grows. Each surface is one small, ideal patch, which is taken to stay as it is. A rate is that of the most reactive site that was found, however scarce, so a face with few such sites can seem as reactive as one with many. Steps, grain boundaries, dirt, later reactions, the precursor's decomposition in the gas and the growth of nuclei are left out, so a ratio of first steps' rates isn't a film's selectivity. This method's transition states missed our check against measurements: r²SCAN+rVV10 put 18 of 19, mostly of small molecules on silicon and metals, lower against the gas than experiments do, and was off by 0.38 eV on average (76% of their mean size, or 3.7 decades in a rate at 250 °C), and rev-vdW-DF2 by 0.30 eV (59%). A second check judged r²SCAN+rVV10's mean errors by pass marks that we fixed beforehand. Its measurements are mostly of small molecules, and its desorptions mostly of weakly bound ones, near 200 K. The 55 free-energy barriers to desorption from metals were 22% off, mostly too high, which passes, but is no better than guessing one value for all (rev-vdW-DF2 was 30% off, mostly too low, and misses). Without Au and Ag r²SCAN+rVV10's error is 32%, which would miss. The 31 on bare oxides and graphite were 18% off, which passes (rev-vdW-DF2 was 29% off, and misses). The 20 prefactors of desorption were 1.5 decades off, mostly too high, which only just passes, but is no better than guessing one value for all. The 16 free-energy barriers to a first reaction on metals were 26% off, mostly too low, which misses (rev-vdW-DF2 was 26% off, mostly too low, and misses). The 14 free-energy barriers to a layer's decomposition on metals were 51% off, mostly too high, which misses, and is no better than guessing one value for all (rev-vdW-DF2 was 50% off, and misses). The worst was four times too high, in a perfect layer that left its fragments no free site, and 3 more layers gave no value. The 10 chances that a precursor reacts at a collision were 4.2 decades off, too high in 8, which misses, and is no better than guessing one value for all (rev-vdW-DF2 was 4.0 decades off, too high in 8, and misses). About half of those references are our estimates from the dose that saturates a face, whereas the calculation is for its best site. The 12 chances that H₂ or CH₄ reacts at a collision with a metal were 1.6 decades off, too high in 12, which passes (rev-vdW-DF2 was 1.0 decades off, too high in 10, and passes). The 43 full layers' densities were 27% off, which misses. On metals the outcome was right for 42 of 43 molecules that react on heating, and 18 of 27 that leave whole, which misses. Another 5 of its slowest cases hadn't ended. No rate was checked for a precursor of Mo, Ru or Hf, on a native oxide, or for any precursor on a layer.", "definitions": "Energies are electronic ones, in eV, with no zero-point term. A binding energy, a top and a reaction energy count from the surface and the molecule apart, and are negative where they lie lower. A reaction's top is its highest saddle, or what stands in for one, and its products may lie higher still. Its barrier is that top above the whole molecule's bound state, as it's given. No barrier was searched between that state and the gas or a path's start, so the desorption barrier is taken as the binding's size. A reaction's values are those of the site where its path was followed, and its product may lie lower at another. A table of the fastest reaction's rates takes each method's own fastest at each temperature. A star marks what is bound to the surface, and ·H a molecule or ligand that has taken up a hydrogen.", "rates": {"about": "Rates are by transition-state theory, from each named method's energies on r²SCAN+rVV10's structures, with a value for each temperature. The spread is the range of the methods' logarithms. rev-vdW-DF2 and optB88-vdW are close kin, so their agreement shows little. Gases are ideal, with their translation, rigid rotation, symmetry number and spin. Calculated vibrations are r²SCAN+rVV10's harmonic ones, of the whole molecule and of the surface's light atoms that it engages. A small imaginary one counts as real, and any under 50 cm⁻¹ is raised to that. Estimated vibrations come from a rule of ours, which turns a gas's rigid motions into soft vibrations and is fitted to calculated ones, so their prefactors are only typical ones. On 919 calculated states, most of them outside that fit, it misses the free energy's thermal part by 12% on average (about 13-fold in a rate at 280 °C), and by far more with bulky ligands, so it's shifted to match a like calculated state where there is one. Where H₂ meets a precursor's fragment, the estimate for a top or an added product is instead the median of the like calculated ones, which misses those by 7% on average. Every site is taken to cover 0.2 nm², to match the calculated one, to ignore its neighbours and to trap each molecule that strikes it while it's empty. Desorption follows from that by detailed balance. “At once” marks a constant over kT/h, about 10¹³ s⁻¹, where this theory fails and no spread is given. A reaction's rate is how fast an unreacted site is converted for good, if that were its only reaction. A product can fall back until its by-product leaves, or until a further step uses it up, which is assumed to take a second. Only the time that a site spends unreacted is counted, so a rate can exceed that step's. An H atom that splits off an arriving molecule on a metal is assumed not to return. The rate includes the wait for a molecule, so it can't exceed the collisions, and methods that all reach that limit may still differ on the barrier. Tunnelling, other conformers and a weakly bound molecule's free gliding are left out, so the spread isn't the whole error. These are single steps on an ideal face, and not rates of growth.", "celsius": [250, 400, 550], "pressures_Pa": {"precursor": 10, "co-reactant": 100}}, "surfaces": {"NiAl(110)": {"is": "bare NiAl(110)", "work_function_eV": {"r²SCAN+rVV10": 4.87}}, "HfO₂": {"is": "amorphous HfO₂ with 6.7 OH per nm²", "note": "This is one patch of 1.2 nm² of one glass, whose sites differ from each other and from other patches'.", "slab's_band_edges_from_the_vacuum_eV": {"r²SCAN+rVV10": {"highest_filled": -5.69, "lowest_empty": -1.4}, "HSE06-D3(BJ)": {"highest_filled": -6.39, "lowest_empty": -1.07}}}}, "precursor_on_the_clean_surfaces": {"NiAl(110)": {"cell": "0.92 nm², 64 atoms before the gas, 3×3 k-points and 540 eV", "doubts": ["Some of these results are doubtful; see the notes after them."], "whole_molecule": {"held_by": "1 bond between its Mo and the face's Ni, 2 bonds between its O and the face's Al, 2 bonds between its Cl and the face's Al and 4 bonds between its Mo and the face's Al", "shortest_distances_Å": {"its Mo to the face's Ni": 2.22, "its O to the face's Al": 1.85, "its Cl to the face's Al": 2.35}, "its_most_stretched_bond": "Mo–Cl, by 14%", "bader_charge_of_the_bound_molecule_e": -2.13, "binding_energy_eV": {"r²SCAN+rVV10": -2.68, "rev-vdW-DF2": -2.38, "optB88-vdW": -2.52, "spread": "0.30 eV (11%)"}, "vibrations": "calculated", "desorption": {"log10_prefactor_per_second_at_400_C": 18.2, "log10_rate_constant_per_second": {"r²SCAN+rVV10": [-6.4, -0.9, 2.6], "rev-vdW-DF2": [-3.5, 1.3, 4.4], "optB88-vdW": [-4.8, 0.3, 3.6], "spread": [2.9, 2.2, 1.8]}}}, "fastest_reaction_by_r²SCAN+rVV10_at_400_C": {"equation": "MoO₂Cl₂ → MoO₂Cl* + Cl*", "doubts": ["Some of these results are doubtful; see the notes after them."], "sort": "scission of its Mo–Cl bond", "lengths_at_its_top_Å": {"Mo–Cl, parting": 3.12}, "bader_charge_of_the_gas's_atoms_at_its_end_e": -1.78, "barrier_eV": {"r²SCAN+rVV10": 0.15, "rev-vdW-DF2": 0.2, "optB88-vdW": 0.21, "spread": "0.06 eV (40%)"}, "reaction_energy_eV": {"r²SCAN+rVV10": -2.76, "rev-vdW-DF2": -2.32, "optB88-vdW": -2.39, "spread": "0.44 eV (16%)"}, "vibrations": "calculated", "log10_prefactor_per_second_at_400_C": 13.0, "notes_on_the_results": {"doubts": ["By r²SCAN+rVV10 at 400 °C its product mostly falls back, so its rate rests on the assumed further step, and would be higher if that is quicker, as when its parts move apart on the metal or one of them desorbs.", "One of its bonds parts where no saddle was located, so its saddle is that of another stage."]}}, "log10_rate_of_the_fastest_reaction_per_site_per_second": {"r²SCAN+rVV10": [1.4, 1.2, 1.1], "rev-vdW-DF2": [0.0, 0.2, -0.2], "optB88-vdW": [-0.6, -0.3, -0.3], "spread": [2.0, 1.5, 1.4]}, "other_reactions": [{"equation": "MoO₂Cl₂ → MoOCl₂* + O*", "r²SCAN+rVV10": {"reaction_energy_eV": -2.17}, "notes_on_the_results": {"doubts": ["At 400 °C its product mostly falls back."]}}], "notes_on_the_results": {"doubts": ["The single point of the bound molecule has a force of 0.29 eV/Å, where the run that made its structure had 0.01. That run had no spin, and the single point has moments."]}}, "HfO₂": {"cell": "1.19 nm², 105 atoms before the gas, 1×1 k-points and 540 eV", "doubts": ["Some of these results are doubtful; see the notes after them."], "whole_molecule": {"held_by": "2 bonds between its Mo and the face's O, 1 bond between its O and the face's Hf, 1 hydrogen bond between its Cl and the face's H and 1 hydrogen bond between its O and the face's H", "shortest_distances_Å": {"its Mo to the face's O": 2.07, "its O to the face's Hf": 2.21, "its Cl to the face's H": 2.14}, "its_most_stretched_bond": "Mo–Cl, by 9%", "bader_charge_of_the_bound_molecule_e": -0.22, "binding_energy_eV": {"r²SCAN+rVV10": -1.92, "rev-vdW-DF2": -1.5, "optB88-vdW": -1.7, "HSE06-D3(BJ)": -1.88, "ωB97M-V": -1.86, "spread": "0.42 eV (22%)"}, "vibrations": "calculated", "desorption": {"log10_prefactor_per_second_at_400_C": 18.1, "log10_rate_constant_per_second": {"r²SCAN+rVV10": [0.8, 4.7, 7.1], "rev-vdW-DF2": [4.8, 7.8, 9.7], "optB88-vdW": [3.0, 6.4, 8.5], "HSE06-D3(BJ)": [1.3, 5.0, 7.4], "ωB97M-V": [1.4, 5.1, 7.5], "spread": [4.0, 3.1, 2.6]}}}, "fastest_reaction_by_r²SCAN+rVV10_at_400_C": {"equation": "O–H* + MoO₂Cl₂ → O–MoO₂Cl* + HCl", "doubts": ["Some of these results are doubtful; see the notes after them."], "sort": "exchange of its Cl with the face's O–H", "lengths_at_its_top_Å": {"O–H, parting": 1.37, "H–Cl, forming": 1.44, "Mo–O, forming": 1.89}, "barrier_eV": {"r²SCAN+rVV10": 0.59, "rev-vdW-DF2": 0.48, "optB88-vdW": 0.54, "HSE06-D3(BJ)": 0.46, "ωB97M-V": 0.71, "spread": "0.25 eV (42%)"}, "reaction_energy_with_the_by_product_in_the_gas_eV": {"r²SCAN+rVV10": -1.02, "rev-vdW-DF2": -0.77, "optB88-vdW": -0.89, "HSE06-D3(BJ)": -1.1, "ωB97M-V": -1.01, "spread": "0.33 eV (32%)"}, "the_same_with_the_product_settled_to_a_lower_form_which_the_rates_do_not_use_eV": {"r²SCAN+rVV10": -1.22, "rev-vdW-DF2": -0.93, "optB88-vdW": -1.05, "HSE06-D3(BJ)": -1.31, "ωB97M-V": -1.21, "spread": "0.38 eV (31%)"}, "desorption_barrier_of_the_by_product_eV": {"r²SCAN+rVV10": 0.36, "rev-vdW-DF2": 0.33, "optB88-vdW": 0.36, "HSE06-D3(BJ)": 0.38, "ωB97M-V": 0.28, "spread": "0.10 eV (28%)"}, "vibrations": "calculated", "log10_prefactor_per_second_at_400_C": 12.4, "notes_on_the_results": {"doubts": ["An approximate top stands in for its transition state, so its rate is rough.", "Its top is a saddle that a separate search of ours found, and wasn't converged again here."]}}, "log10_rate_of_the_fastest_reaction_per_site_per_second": {"r²SCAN+rVV10": [4.2, 4.2, 4.1], "rev-vdW-DF2": [4.2, 4.2, 4.0], "optB88-vdW": [4.2, 4.2, 4.1], "HSE06-D3(BJ)": [4.2, 4.2, 4.1], "ωB97M-V": [4.2, 4.2, 4.1], "spread": [0.0, 0.0, 0.1]}, "other_reactions": [{"equation": "MoO₂Cl₂ → MoO₂Cl* + Cl*", "doubts": ["Some of these results are doubtful; see the notes after them."], "r²SCAN+rVV10": {"reaction_energy_eV": -1.87}, "notes_on_the_results": {"doubts": ["At 400 °C its product mostly falls back.", "One of its bonds parts where no saddle was located, so its saddle is that of another stage.", "Its saddle is very loose, or another motion's."]}}, {"equation": "O–H* + MoO₂Cl₂ → O–MoOCl₂(OH)*", "doubts": ["Some of these results are doubtful; see the notes after them."], "r²SCAN+rVV10": {"reaction_energy_eV": -1.96}, "notes_on_the_results": {"doubts": ["At 400 °C its product mostly falls back.", "Its reaction energy is that of a lower form of the product, to which no way was calculated."]}}], "notes_on_the_results": {"doubts": ["D3's coefficients for Mo switch near these structures, by a step of about 0.09 eV for each such atom, so HSE06-D3(BJ)'s values are less sure."]}}}, "co_reactant_on_the_clean_surface": {"NiAl(110)": {"cell": "0.92 nm², 64 atoms before the gas, 3×3 k-points and 510 eV", "whole_molecule": {"held_by": "2 bonds between its H and the face's Ni", "shortest_distances_Å": {"its H to the face's Ni": 1.59}, "its_most_stretched_bond": "H–H, by 18%", "bader_charge_of_the_bound_molecule_e": -0.07, "binding_energy_eV": {"r²SCAN+rVV10": -0.08, "rev-vdW-DF2": 0.09, "optB88-vdW": 0.17, "spread": "0.25 eV"}, "vibrations": "calculated", "desorption": {"log10_rate_constant_per_second": {"r²SCAN+rVV10": ["at once", "at once", "at once"], "rev-vdW-DF2": ["at once", "at once", "at once"], "optB88-vdW": ["at once", "at once", "at once"]}}}, "fastest_reaction_by_r²SCAN+rVV10_at_400_C": {"equation": "H₂ → H* + H*", "doubts": ["Some of these results are doubtful; see the notes after them."], "sort": "scission of its H–H bond", "lengths_at_its_top_Å": {"H–H, parting": 1.21}, "bader_charge_of_the_gas's_atoms_at_its_end_e": -0.9, "barrier_eV": {"r²SCAN+rVV10": 0.07, "rev-vdW-DF2": 0.11, "optB88-vdW": 0.14, "spread": "0.07 eV"}, "top_eV": {"r²SCAN+rVV10": -0.01, "rev-vdW-DF2": 0.2, "optB88-vdW": 0.31, "spread": "0.32 eV"}, "reaction_energy_eV": {"r²SCAN+rVV10": -0.85, "rev-vdW-DF2": -0.57, "optB88-vdW": -0.46, "spread": "0.39 eV (46%)"}, "vibrations": "calculated", "log10_prefactor_per_second_at_400_C": 13.0, "notes_on_the_results": {"doubts": ["By r²SCAN+rVV10 at 400 °C its H could return within a second, so its rate holds only if that H is carried off.", "Its reaction energy is that of a lower form of the product, to which no way was calculated."]}}, "log10_rate_of_the_fastest_reaction_per_site_per_second": {"r²SCAN+rVV10": [4.6, 4.6, 4.6], "rev-vdW-DF2": [2.5, 3.0, 3.3], "optB88-vdW": [1.5, 2.1, 2.6], "spread": [3.1, 2.5, 2.0]}}}, "co_reactant_on_what_the_precursor_leaves_at_250_C": {"HfO₂": {"the_fragment": "It's the product of O–H* + MoO₂Cl₂ → O–MoO₂Cl* + HCl. The fragment is taken as given. By r²SCAN+rVV10 at 250 °C and 10 Pa it forms at 10^4.2 s⁻¹ for each site. That first reaction has doubts of its own. An atom that is called the face's may be the fragment's.", "cell": "1.19 nm², 108 atoms before the gas, 1×1 k-points and 540 eV", "doubts": ["Some of these results are doubtful; see the notes after them."], "whole_molecule": {"held_by": "no bond or hydrogen bond, going by distances", "shortest_distances_Å": {"its H to the face's Hf": 3.26}, "bader_charge_of_the_bound_molecule_e": 0.0, "binding_energy_eV": {"r²SCAN+rVV10": -0.11, "rev-vdW-DF2": -0.09, "optB88-vdW": -0.12, "HSE06-D3(BJ)": -0.13, "ωB97M-V": -0.13, "spread": "0.04 eV (36%)"}, "vibrations": "calculated", "desorption": {"log10_prefactor_per_second_at_400_C": 12.9, "log10_rate_constant_per_second": {"r²SCAN+rVV10": [12.9, 12.9, 12.9], "rev-vdW-DF2": ["at once", 13.1, 13.0], "optB88-vdW": [12.8, 12.9, 12.8], "HSE06-D3(BJ)": [12.7, 12.8, 12.8], "ωB97M-V": [12.7, 12.8, 12.8], "spread": [null, 0.3, 0.2]}}}, "fastest_reaction_by_r²SCAN+rVV10_at_400_C": {"equation": "MoO₂Cl* + H₂ → MoHO₂* + HCl", "sort": "transfer of its hydrogen to the fragment's Cl", "lengths_at_its_top_Å": {"H–H, parting": 0.98, "H–Cl, forming": 1.57, "Mo–H, forming": 1.86}, "barrier_eV": {"r²SCAN+rVV10": 1.25, "rev-vdW-DF2": 1.19, "optB88-vdW": 1.25, "HSE06-D3(BJ)": 1.26, "ωB97M-V": 1.45, "spread": "0.26 eV (21%)"}, "top_eV": {"r²SCAN+rVV10": 1.14, "rev-vdW-DF2": 1.1, "optB88-vdW": 1.13, "HSE06-D3(BJ)": 1.13, "ωB97M-V": 1.32, "spread": "0.22 eV (19%)"}, "reaction_energy_with_the_by_product_in_the_gas_eV": {"r²SCAN+rVV10": 1.45, "rev-vdW-DF2": 1.33, "optB88-vdW": 1.4, "HSE06-D3(BJ)": 1.32, "ωB97M-V": 1.21, "spread": "0.24 eV (17%)"}, "desorption_barrier_of_the_by_product_eV": {"r²SCAN+rVV10": 0.41, "rev-vdW-DF2": 0.37, "optB88-vdW": 0.4, "HSE06-D3(BJ)": 0.39, "ωB97M-V": 0.15, "spread": "0.26 eV (63%)"}, "vibrations": "calculated", "log10_prefactor_per_second_at_400_C": 10.5}, "log10_rate_of_the_fastest_reaction_per_site_per_second": {"r²SCAN+rVV10": [-7.9, -5.2, -3.6], "rev-vdW-DF2": [-7.3, -4.9, -3.4], "optB88-vdW": [-7.6, -5.1, -3.5], "HSE06-D3(BJ)": [-7.6, -5.1, -3.5], "ωB97M-V": [-9.5, -6.6, -4.7], "spread": [2.2, 1.7, 1.3]}, "other_reactions": [{"equation": "MoO₂Cl* + H₂ → MoHOCl(OH)*", "r²SCAN+rVV10": {"top_eV": 1.35, "reaction_energy_eV": 0.51}, "notes_on_the_results": {"doubts": ["At 400 °C its product mostly falls back."]}}], "notes_on_the_results": {"doubts": ["D3's coefficients for Mo switch near these structures, by a step of about 0.09 eV for each such atom, so HSE06-D3(BJ)'s values are less sure."]}}}, "comparison": {"about": "These are calculated steps on ideal slabs, and no forecast of whether or where a film grows, even where the methods agree. A rule that we built on such steps called 22 of 50 published cases of selective deposition rightly (44%), where always saying “no selectivity” gets 25. What follows comes from the same states as the rates above. The precursor's uptake is how often an empty site gains it for at least a second. Where the bound molecule stays that long, every collision is assumed to count, less any that a calculated saddle before that state turns back. Otherwise it's the collisions times the chance of its likeliest reaction that leaves its central atom there. It has a range where a product can fall back or carry that atom off, or where the whole molecule, if it ignored its neighbours, would fill most sites but leaves within a second, as the further step that uses that state up takes a second or no time. Where r²SCAN+rVV10 has a by-product leave within that second, its calculated exit is the further step, and gives no range.", "log10_of_the_precursor's_uptake_on_NiAl(110)_over_that_on_HfO₂": {"r²SCAN+rVV10": [0.0, 0.0, "-1.5 to 0.0"], "rev-vdW-DF2": [0.0, "-1.2 to 0.0", "-4.0 to 0.1"], "optB88-vdW": [0.0, -0.7, "-3.7 to 0.0"], "spread": [0.0, 1.2, 2.5]}, "at_400_C": "By r²SCAN+rVV10, on NiAl(110) the precursor binds by 2.7 eV and stays, and is assumed to be taken up at every collision, which is an upper limit, as any barrier on its way in is left out. On HfO₂ the precursor is taken up by reacting (O–H* + MoO₂Cl₂ → O–MoO₂Cl* + HCl), at very roughly 10^4 s⁻¹. On HfO₂ the top is approximate, so the rate is rough. Its calculated uptake is within tenfold on the two by r²SCAN+rVV10 and optB88-vdW, but left undecided between the two by rev-vdW-DF2. It's over 1 s⁻¹ on both by all 3 methods."}}